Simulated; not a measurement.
{"material": "amorphous SiO₂/largely crystalline HfO₂ with an oxide layer of Mo, at 3.6×10¹⁴ cations/cm²", "family": "thinner and thicker dipole layers between amorphous silica and largely crystalline hafnia", "design": {"dopant": "Mo", "codopant": null, "share": 50, "cations": 4}, "added_cations_1e14_per_cm2": {"Mo": 3.63}, "method": "Learned potentials made this structure. NEP89 quenched the two films, and PET-MAD relaxed them, and then, with every mass set to 25 u, melted the middle of the stack at 5000 K, held it at 3200 K for 4.5 ps, cooled it to 1400 K in 9 ps and then to 100 K, and relaxed it. r²SCAN at 500 eV (PAW, Γ point, dipole correction) then relaxed it for up to 12 steps, towards 0.12 eV/Å. Atoms tagged 0 stayed where the potentials put them, and those tagged 2 moved as one body. The undoped stacks' and crystalline oxides' values were calculated beforehand in the DFT code, with the same PAW files. A threshold shift is the vacuum step of a blank, which is the same stack with a layer of HfO₂, less this stack's. The blank's layer has as many cations as this one. What HSE06 adds to the blank is taken from a blank with eight. No cell was tested for whether bonds still join the silica to the hafnia.", "check_against_measurements": "At this dose the method failed its check. With La, Al and Y, mean shifts from the blank were 0.165 V off, where predicting no shift gives 0.166, though the three came out in the measured order. From the stack with no layer, which wasn't the check's zero, they were 0.05 V off. The measured values were interpolated or scaled from other doses, and the other elements and quantities are unchecked at this one. No measured shift was compared for Mo.", "limits": "There is no silicon channel, gate metal or fixed charge, and the layer was put at the interface by hand. The potentials have no explicit long-range electrostatics. PET-MAD's energies favour large dipoles more than r²SCAN's do, so it probably exaggerates differences between layers. The slab's free faces can set its gap. The melt's height is fixed by an assumed volume for each oxide, which the added thickness mostly repeats.", "note": "This is one small glass. Its step scatters from glass to glass by 0.6 to 1.2 V, depending on the layer, so only the mean of many is a prediction. A state's shares are as the DFT code divides it among the atoms, and another division would give other shares.", "zero_of_the_shifts": "The blank only adds HfO₂ to HfO₂, which should shift nothing, yet its vacuum step lies 0.21 ± 0.05 V from that of the stack with no layer, for an unknown cause. So the zero of these shifts is unsure by about that much, and those from the blank were mostly more negative than the measured ones. This layer's mean shift is negative from the blank and positive from the stack with no layer, so the calculation doesn't show which way it moves a threshold.", "r2SCAN": {"vacuum_step_hafnia_less_silica_eV": -1.092, "slab_gap_eV": 2.185, "highest_filled_state_shares": {"Si": 0.0, "O": 0.94, "Hf": 0.06, "Mo": 0.0}, "lowest_empty_state_shares": {"Si": 0.01, "O": 0.39, "Hf": 0.02, "Mo": 0.59}, "threshold_shift_V": -0.168, "largest_force_left_eV_per_angstrom": 0.104, "dopants": {"Mo": {"effective_coordination_number": 4.12, "oxygen_bond_angstrom": 1.793, "share_of_its_oxygens_on_Si": 0.11, "share_of_its_oxygens_on_Hf": 0.72}}, "Si_O_Si_bridges": 46, "oxygens_on_one_Si": 4, "O_O_bonds": 0}, "structure_from_the_learned_potentials": {"cell_angstrom": [10.5, 10.5, 29.0], "elements": "Si O Si O O O O O O Si O O O O Si Si O Si O Si O O O O Si O Si Si O O Si O O Si Si Si O O O Si O Si O O O Si Si Si Si O O O O O O O O O O O Si Si O O Si O O Si O O O O O O O Hf Hf O O Hf O O O Hf O O Hf O Hf O O Hf O Hf O O Hf Hf O O Hf O O Hf O O O O Hf Hf Hf O O O O O Hf O Hf O O O O O O O O Hf Hf O O O Hf Hf Hf O O O O O O Hf Hf O O Mo O O O O O O Mo O Mo O O Mo O O", "tags": "0001010000110101000111100111100111110110010100100001100100011101111000111121211111212121212121111122121121212222111221222221121112212212122212221111111111111111", "positions_angstrom": [[9.522, 5.212, 6.546], [1.116, 10.161, 7.756], [8.882, 2.516, 6.539], [2.27, 8.892, 11.751], [2.77, 6.05, 5.713], [7.968, 2.969, 12.528], [8.828, 3.955, 5.762], [6.67, 3.954, 9.112], [2.35, 8.626, 5.831], [1.227, 9.735, 6.167], [10.152, 8.225, 12.435], [9.543, 2.358, 14.837], [7.623, 1.512, 6.272], [4.31, 8.302, 10.13], [9.323, 7.994, 6.486], [3.322, 4.495, 9.279], [2.025, 3.406, 5.451], [4.542, 7.228, 8.996], [2.175, 1.933, 7.502], [3.468, 9.518, 10.788], [8.85, 1.513, 10.491], [1.186, 1.885, 9.898], [2.301, 3.64, 12.248], [5.944, 7.46, 8.178], [6.15, 8.318, 6.798], [4.718, 10.016, 11.778], [8.592, 7.805, 12.044], [9.887, 8.072, 9.571], [2.832, 0.034, 9.65], [8.635, 5.38, 7.914], [1.447, 2.0, 6.044], [7.086, 10.09, 10.532], [6.174, 2.065, 10.857], [6.358, 9.978, 11.975], [9.025, 2.894, 11.314], [1.386, 3.166, 10.953], [1.71, 0.561, 5.324], [4.177, 3.156, 9.602], [6.142, 5.618, 14.641], [3.375, 7.465, 6.282], [9.518, 6.581, 5.703], [6.48, 2.284, 12.421], [7.717, 8.217, 6.378], [4.269, 5.763, 9.648], [3.365, 7.484, 7.907], [2.111, 4.739, 6.427], [1.106, 7.738, 11.765], [8.258, 4.146, 8.889], [6.875, 0.624, 7.438], [3.033, 4.495, 7.723], [9.944, 7.774, 7.992], [6.615, 0.748, 12.976], [0.026, 3.038, 11.826], [5.924, 9.937, 6.89], [8.842, 2.826, 8.137], [9.775, 9.664, 9.949], [4.935, 7.755, 5.826], [0.576, 4.932, 6.926], [10.242, 9.147, 5.797], [0.753, 7.477, 10.191], [8.45, 0.096, 9.851], [5.715, 2.702, 9.482], [5.98, 1.523, 8.43], [8.618, 7.468, 10.442], [1.989, 4.95, 13.212], [8.899, 4.2, 10.348], [7.294, 8.706, 12.532], [1.67, 0.915, 8.654], [10.326, 1.927, 6.167], [8.086, 10.448, 8.283], [1.851, 4.375, 9.956], [1.586, 6.336, 12.43], [6.812, 1.287, 17.92], [7.747, 7.791, 15.373], [1.435, 4.613, 23.672], [2.894, 2.613, 19.647], [8.44, 6.058, 22.142], [9.937, 6.112, 18.016], [8.505, 8.69, 19.668], [10.246, 7.457, 19.448], [10.23, 8.944, 17.85], [10.17, 1.023, 18.084], [6.683, 2.222, 21.666], [10.175, 2.367, 19.557], [1.429, 2.17, 23.609], [1.172, 3.164, 16.43], [3.184, 3.465, 23.248], [1.525, 6.411, 20.041], [6.685, 3.472, 23.252], [1.486, 1.014, 19.949], [4.938, 9.864, 23.668], [1.25, 10.176, 18.264], [10.182, 7.465, 21.651], [3.111, 7.774, 19.599], [8.385, 0.998, 19.97], [1.352, 8.833, 19.746], [8.523, 10.123, 18.146], [5.029, 10.309, 18.399], [6.688, 10.192, 21.855], [8.441, 9.87, 23.666], [6.828, 2.399, 19.595], [3.188, 4.936, 21.856], [6.436, 3.987, 18.47], [6.685, 7.741, 19.564], [10.185, 10.191, 21.845], [6.586, 6.366, 17.933], [3.183, 2.215, 21.66], [8.307, 6.232, 20.021], [4.938, 0.807, 22.146], [10.188, 8.719, 23.234], [1.436, 0.804, 22.134], [10.177, 2.219, 21.655], [6.634, 9.187, 18.046], [4.651, 0.114, 16.178], [8.584, 3.582, 19.71], [8.436, 2.177, 23.618], [4.938, 6.054, 22.145], [4.569, 4.568, 16.653], [3.19, 8.717, 23.238], [6.698, 7.47, 21.66], [3.192, 7.464, 21.656], [3.19, 10.188, 21.848], [4.932, 4.616, 23.676], [5.041, 6.346, 20.034], [8.317, 0.074, 16.205], [1.438, 7.422, 23.604], [4.944, 8.896, 19.869], [4.835, 3.988, 14.634], [8.301, 5.085, 18.322], [8.448, 7.426, 23.617], [6.687, 4.943, 21.863], [3.19, 9.47, 18.163], [8.436, 0.811, 22.14], [1.437, 6.05, 22.138], [7.81, 1.927, 16.175], [4.931, 2.172, 23.622], [4.984, 1.263, 19.913], [4.943, 7.423, 23.615], [8.437, 4.62, 23.673], [10.187, 4.937, 21.852], [1.757, 0.204, 16.098], [6.693, 8.72, 23.244], [10.184, 3.466, 23.244], [1.439, 9.864, 23.659], [1.232, 3.553, 19.403], [3.238, 1.144, 16.118], [6.297, 2.723, 15.323], [5.354, 3.29, 12.889], [3.66, 6.66, 17.941], [3.279, 5.15, 14.11], [3.414, 2.362, 14.871], [0.664, 4.605, 14.181], [10.315, 3.724, 15.583], [9.017, 3.396, 17.126], [4.892, 5.352, 18.185], [3.31, 1.719, 17.844], [8.92, 5.288, 15.566], [7.774, 6.297, 14.628], [4.062, 4.143, 19.258], [8.34, 6.407, 12.874]]}, "structure_after_r2SCAN": {"cell_angstrom": [10.5, 10.5, 29.0], "elements": "Si O Si O O O O O O Si O O O O Si Si O Si O Si O O O O Si O Si Si O O Si O O Si Si Si O O O Si O Si O O O Si Si Si Si O O O O O O O O O O O Si Si O O Si O O Si O O O O O O O Hf Hf O O Hf O O O Hf O O Hf O Hf O O Hf O Hf O O Hf Hf O O Hf O O Hf O O O O Hf Hf Hf O O O O O Hf O Hf O O O O O O O O Hf Hf O O O Hf Hf Hf O O O O O O Hf Hf O O Mo O O O O O O Mo O Mo O O Mo O O", "tags": "0001010000110101000111100111100111110110010100100001100100011101111000111121211111212121212121111122121121212222111221222221121112212212122212221111111111111111", "positions_angstrom": [[9.522, 5.212, 6.546], [1.116, 10.161, 7.756], [8.882, 2.516, 6.539], [2.283, 8.797, 11.757], [2.77, 6.05, 5.713], [8.001, 2.924, 12.543], [8.828, 3.955, 5.762], [6.67, 3.954, 9.112], [2.35, 8.626, 5.831], [1.227, 9.735, 6.167], [10.177, 8.071, 12.461], [9.505, 2.376, 15.156], [7.623, 1.512, 6.272], [4.322, 8.303, 10.125], [9.323, 7.994, 6.486], [3.329, 4.492, 9.277], [2.025, 3.406, 5.451], [4.542, 7.228, 8.996], [2.175, 1.933, 7.502], [3.457, 9.487, 10.806], [8.85, 1.49, 10.485], [1.204, 1.888, 9.896], [2.362, 3.557, 12.257], [5.944, 7.46, 8.178], [6.15, 8.318, 6.798], [4.717, 9.982, 11.793], [8.603, 7.718, 12.053], [9.901, 8.011, 9.591], [2.81, 0.006, 9.674], [8.635, 5.38, 7.914], [1.447, 2.0, 6.044], [7.051, 10.101, 10.498], [6.098, 2.15, 10.938], [6.363, 9.937, 11.953], [9.038, 2.872, 11.314], [1.414, 3.157, 10.965], [1.71, 0.561, 5.324], [4.174, 3.146, 9.571], [6.374, 5.37, 14.879], [3.375, 7.465, 6.282], [9.518, 6.581, 5.703], [6.511, 2.243, 12.495], [7.717, 8.217, 6.378], [4.277, 5.761, 9.643], [3.365, 7.484, 7.907], [2.111, 4.739, 6.427], [1.149, 7.605, 11.804], [8.258, 4.146, 8.889], [6.875, 0.624, 7.438], [3.033, 4.495, 7.723], [9.944, 7.774, 7.992], [6.668, 0.682, 12.954], [0.043, 3.039, 11.812], [5.924, 9.937, 6.89], [8.842, 2.826, 8.137], [9.751, 9.602, 9.982], [4.935, 7.755, 5.826], [0.576, 4.932, 6.926], [10.242, 9.147, 5.797], [0.758, 7.385, 10.221], [8.449, 0.068, 9.853], [5.717, 2.702, 9.499], [5.98, 1.523, 8.43], [8.638, 7.379, 10.451], [2.098, 4.817, 13.307], [8.893, 4.18, 10.352], [7.326, 8.672, 12.473], [1.67, 0.915, 8.654], [10.326, 1.927, 6.167], [8.086, 10.448, 8.283], [1.87, 4.383, 9.984], [1.698, 6.238, 12.521], [7.044, 1.322, 18.458], [7.619, 7.828, 15.358], [1.726, 4.531, 24.25], [3.193, 2.548, 20.227], [8.731, 5.976, 22.72], [10.126, 6.12, 18.517], [8.788, 8.626, 20.23], [10.504, 7.396, 20.0], [10.502, 8.917, 18.41], [10.487, 1.01, 18.622], [6.974, 2.14, 22.244], [10.508, 2.255, 20.168], [1.72, 2.087, 24.188], [1.036, 3.456, 16.783], [3.475, 3.383, 23.827], [1.81, 6.346, 20.604], [6.976, 3.39, 23.831], [1.791, 0.927, 20.53], [5.229, 9.781, 24.247], [1.546, 10.116, 18.823], [10.473, 7.383, 22.23], [3.398, 7.692, 20.175], [8.68, 0.925, 20.545], [1.621, 8.762, 20.295], [8.82, 10.099, 18.684], [5.324, 10.246, 18.976], [6.979, 10.11, 22.434], [8.732, 9.788, 24.245], [7.128, 2.352, 20.161], [3.479, 4.854, 22.435], [6.621, 4.035, 19.268], [6.966, 7.672, 20.138], [10.476, 10.109, 22.423], [6.858, 6.352, 18.468], [3.474, 2.133, 22.239], [8.589, 6.144, 20.599], [5.229, 0.724, 22.725], [10.479, 8.637, 23.813], [1.727, 0.721, 22.712], [10.468, 2.137, 22.233], [6.934, 9.157, 18.629], [4.946, 0.063, 16.783], [8.936, 3.458, 20.02], [8.727, 2.095, 24.196], [5.229, 5.972, 22.724], [4.979, 4.616, 17.048], [3.48, 8.635, 23.817], [6.989, 7.388, 22.238], [3.483, 7.381, 22.234], [3.481, 10.106, 22.426], [5.223, 4.533, 24.255], [5.291, 6.276, 20.592], [8.574, 0.095, 16.778], [1.729, 7.34, 24.183], [5.245, 8.851, 20.457], [4.941, 3.82, 15.007], [8.523, 5.064, 18.822], [8.739, 7.344, 24.195], [6.978, 4.86, 22.441], [3.486, 9.415, 18.767], [8.727, 0.728, 22.718], [1.728, 5.967, 22.716], [7.911, 1.907, 16.593], [5.222, 2.09, 24.201], [5.246, 1.243, 20.459], [5.234, 7.341, 24.193], [8.728, 4.538, 24.252], [10.478, 4.854, 22.431], [2.05, 0.026, 16.65], [6.984, 8.638, 23.823], [10.474, 3.384, 23.823], [1.73, 9.781, 24.238], [1.524, 3.474, 20.052], [3.486, 1.026, 16.674], [6.294, 2.483, 15.736], [5.45, 3.141, 13.246], [3.961, 6.666, 18.467], [3.376, 4.908, 14.259], [3.518, 2.259, 15.418], [0.762, 4.432, 14.24], [10.288, 3.842, 15.721], [8.844, 3.661, 17.24], [5.144, 5.315, 18.656], [3.413, 1.681, 18.36], [9.261, 5.563, 15.592], [7.861, 6.3, 14.728], [4.158, 4.134, 19.602], [8.283, 6.362, 12.927]]}, "run_times": ["melt and quench of 2 cells with the learned potential PET-MAD, 64 runs (160 atoms): 2,015 to 5,347 s each on 4 vCPUs (AMD EPYC, Intel Xeon).", "r²SCAN relaxation, 128 runs (160 atoms): 120 to 696 s each on 16 vCPUs (AMD EPYC, Intel Xeon).", "HSE06 single point, 4 runs (160 atoms): 704 to 788 s each on 16 vCPUs (AMD EPYC, Intel Xeon)."]}